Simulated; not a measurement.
{"formula": "Hg4BeSe5", "space_group": "I-4", "property": "piezoelectric response", "method": {"name": "r²SCAN+rVV10, from the Berry phases and stresses of strained cells, the Born charges and the vibrations at Γ, at 0 K, with the response to a field in r²SCAN", "program": "dft", "known_error": "In our tests of r²SCAN on three crystals like wurtzite, d₃₃ was 2 to 20% from the measured one, and a soft crystal's coefficients, or those whose electrons' and atoms' parts largely cancel, can be much further off."}, "notes": ["The coefficients are the independent ones of one domain, in Voigt's notation, with x along a and y in the plane of a and b. e is for a held strain, and d for a free crystal.", "The values leave out spin–orbit coupling.", "The remaining notes are on the crystal's structure and ground state.", "With spin–orbit coupling a gap in r²SCAN+rVV10 is usually too narrow, so it needn't be nearer the real one than the gap without."], "caution": "Some of these results are doubtful; see the notes after them.", "values": {"largest_longitudinal_e_C_per_m2": null, "largest_longitudinal_d_pC_per_N": null, "largest_shear_d_pC_per_N": null, "size_of_hydrostatic_d_pC_per_N": null, "largest_longitudinal_g_mV_m_per_N": null, "largest_thickness_coupling_k2_percent": null, "largest_shear_thickness_coupling_k2_percent": null, "largest_clamped_film_e31f_C_per_m2": null, "largest_harvesting_figure_GPa": null, "e_C_per_m2": null, "d_pC_per_N": null}, "structure": {"cell": {"a": 9.336, "c": 5.957}, "sites": [["Hg", "8g", 0.1011, 0.2874, 0.4983], ["Be", "2a", 0, 0, 0], ["Se", "2c", 0, 0.5, 0.25], ["Se", "8g", 0.0843, 0.8201, 0.789]], "relaxed_in": "r²SCAN+rVV10", "starting_structure": "a calculated one, made by putting other elements into a structure from the Materials Project or the Crystallography Open Database and relaxing it with the learned potential PET-OMat"}, "ground_state": {"method": "r²SCAN+rVV10", "program": "dft", "energy_above_hull_meV_per_atom": 35, "magnetic_order": "none"}, "notes_on_the_results": {"notes": ["The numbers that follow are only as calculated, and are too unsure to count as results. In r²SCAN+rVV10 the least direct gap is only 0.12 eV, under our limit of 0.3 eV, below which the response to a field may not be converged.", "Piezoelectric stress coefficients, with x along a and y in the plane of a and b: e₁₄ = 0.35, e₁₅ = 0.25, e₃₁ = 0.27 and e₃₆ = 0.30 C/m². Strain coefficients, for a free crystal, as calculated but too unsure to count: d₁₄ = 14.2, d₁₅ = 10.1, d₃₁ = 6.4 and d₃₆ = 11.1 pC/N.", "Elastic constants, with the atoms free and no field: C₁₁ = 75.6, C₁₂ = 45.0, C₁₃ = 51.5, C₃₃ = 73.9, C₄₄ = 24.5, C₆₆ = 19.5 and C₁₆ = 6.8 GPa.", "The longitudinal e is largest in size along (x, y, z) = (0.73, 0.36, 0.58), at +0.48 C/m². Of that, −1.10 comes from the electrons with the atoms held, and +1.58 from the atoms' shifts.", "A plate's most nearly longitudinal thickness vibration has a coupling k² of up to 1.3%, with the plate's normal along (x, y, z) = (0.73, 0.36, 0.58). Along it, the static permittivity with the cell held is 22.7, and the stiffness against stretching is 91 GPa. A shear thickness vibration's k² is up to 3.4%, with the normal along (x, y, z) = (0.23, 0.66, 0.72). Its motion is along (x, y, z) = (0.95, −0.32, −0.01), with an e of 0.42 C/m² in size and a stiffness at zero field of 24.5 GPa. The static permittivity along that normal is 22.3.", "In a film that its substrate holds in the plane, the transverse coefficient e₃₁,f, which is the charge on its faces for a stretch in the plane, is up to 0.49 C/m² in size, with the film's normal along (x, y, z) = (0.74, 0.35, 0.57). With that normal, e₃₁,f is −0.49 C/m² for a stretch along (x, y, z) = (0.18, 0.72, −0.67), against −0.44 for one across that. Of the −0.49, +1.06 comes from the electrons with the atoms held, and −1.55 from the atoms' shifts. The harvesting figure e₃₁,f²/ε is up to 1.2 GPa, with the normal along (x, y, z) = (0.74, 0.35, 0.58), where the film's relative permittivity is 23.0.", "In size, the largest longitudinal d is 9.9 pC/N, along (x, y, z) = (0.74, 0.35, 0.58). The largest voltage coefficient g of a plate with electrodes on its faces, which is d over the free crystal's permittivity, both along its normal, is 47.6 mV m/N, along (x, y, z) = (0.73, 0.34, 0.59). The largest shear coefficient of any cut is 17.4 pC/N in size, with the field along (x, y, z) = (0.30, 0.95, 0.00), and the shear in the plane normal to the field. The crystal isn't polar, so an equal pressure on all sides gives no polarisation.", "The remaining notes are on the crystal's structure and ground state.", "In r²SCAN+rVV10, a gap as narrow as this crystal's is often half the real one, or less."]}, "run_times": {"this_property": ["r²SCAN+rVV10 finite-difference Γ-point phonons with their ground state (10 atoms, 160 k-points): 3.5 min on 16 vCPUs (AMD EPYC).", "r²SCAN DFPT permittivity and Born charges with their ground state (10 atoms, 160 k-points, 10×10×10 k-mesh for the density and further k-points of its own for the field's response): 3.4 min on 16 vCPUs (AMD EPYC).", "r²SCAN+rVV10 single point with Berry-phase polarisation, 5 runs (10 atoms, 8×8×8 k-mesh): 95 s to 3.2 min each on 16 vCPUs (AMD EPYC), summing to 12 min.", "Together these used 5.0 vCPU-hours."]}}